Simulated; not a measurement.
{"formula": "LaMgCu4Al2", "space_group": "R-3m", "property": "plasma frequency and Fermi velocity", "method": {"name": "r²SCAN", "program": "The DFT code and BoltzTraP2 26.3.1", "known_error": "In our tests on 28 metals, its plasma frequencies missed the measured ones by 13% in the median and were mostly too high, most of all in the magnets Fe and FeSn, at 1.7 and 2.6 times the measured."}, "notes": ["BoltzTraP2 interpolated the bands from 512 irreducible k-points. The sums over the Fermi surface are at 300 K, without spin–orbit coupling. The plasma frequency is Drude's, unscreened. All electrons are taken to have one mean free path λ, which isn't calculated. Correlations that make electrons heavier are left out."], "structure": {"cell": {"a": 4.199, "c": 27.075}, "sites": [["La", "3a", 0, 0, 0], ["Mg", "3b", 0, 0, 0.5], ["Cu", "6c", 0, 0, 0.1177], ["Cu", "6c", 0, 0, 0.4073], ["Al", "6c", 0, 0, 0.2379]], "relaxed_in": "r²SCAN", "starting_structure": "a calculated one from the Alexandria database"}, "values": {"plasma_frequency_eV": 5.19, "rms_fermi_velocity_1e5_m_per_s": 5.04, "resistivity_times_mean_free_path_1e-16_ohm_m2": 11.0, "lowest_plasma_frequency_eV": 3.39, "highest_plasma_frequency_eV": 5.88, "resistivity_times_mean_free_path_along_best_axis_1e-16_ohm_m2": 9.16, "resistivity_times_mean_free_path_along_worst_axis_1e-16_ohm_m2": 18.3}, "ground_state": {"method": "r²SCAN", "program": "dft", "energy_above_hull_meV_per_atom": 96, "magnetic_order": "none"}, "notes_on_the_results": {"notes": ["The plasma frequency is 5.88 eV in the ab plane and 3.39 along c, with a root mean square of 5.19. On their own k-mesh, these sums have 0.70 states per eV and atom at the Fermi level.", "The resistivity times λ is 9.16 × 10⁻¹⁶ Ω m² in the ab plane and 18.3 along c, with a harmonic mean of 11.0."]}, "run_times": {"this_property": ["r²SCAN single point with band energies (8 atoms, 392 k-points, bands at 72 k-points): 16 s on 4 vCPUs (Intel Xeon).", "r²SCAN single point with band energies, 4 runs (8 atoms, 392 k-points): from 9 s (bands at 169 k-points) to 11 s (bands at 512 k-points) on 16 vCPUs, summing to 40 s.", "BoltzTraP2, band interpolation and Boltzmann transport, 3 runs (8 atoms, 7 bands): from 11 s (169 irreducible k-points) to 17 s (512 irreducible k-points) on 4 vCPUs (AMD EPYC), summing to 40 s.", "Together these used 14 vCPU-minutes."]}}